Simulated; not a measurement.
{"formula": "Cd2SnGeAs4", "space_group": "I-42m", "property": "relaxed structure and formation energy", "method": {"name": "r²SCAN+rVV10", "program": "dft"}, "notes": ["A learned potential took the relaxation's first steps, and DFT finished it. No distortion of lower symmetry was looked for, except any that an order of spins or orbitals brings, so the crystal may be unstable against one.", "The values with spin–orbit coupling rest on a further run, with no atom moved. All the others leave it out.", "The hull is built from a list of measured and predicted phases of these elements, in the same method. Most of those were relaxed by a learned potential and then loosely by DFT, which in a few left the potential's cell as it was.", "The states at the Fermi level are averaged over about 0.1 eV."], "structure": {"cell": {"a": 5.876, "c": 12.243}, "sites": [["Cd", "4d", 0, 0.5, 0.25], ["Sn", "2a", 0, 0, 0], ["Ge", "2b", 0, 0, 0.5], ["As", "8i", 0.2356, 0.2356, 0.3789]], "relaxed_in": "r²SCAN+rVV10", "before_relaxation": {"source": "a calculated one from the Alexandria database", "space_group": "I-42m", "cell": {"a": 5.99, "c": 12.404}, "sites": [["Cd", "4d", 0, 0.5, 0.25], ["Sn", "2a", 0, 0, 0], ["Ge", "2b", 0, 0, 0.5], ["As", "8i", 0.236, 0.236, 0.3784]]}}, "values": {"formation_energy_eV_per_atom": -0.113, "energy_above_hull_meV_per_atom": 43, "cohesive_energy_eV_per_atom": 2.92, "band_gap_eV": 0.0, "states_at_fermi_level_per_eV_per_atom": 0.04, "unenhanced_sommerfeld_coefficient_mJ_per_K2_per_mol_of_atoms": 0.1, "density_g_per_cm3": 5.62, "volume_Å3_per_atom": 26.42, "magnetic_order": "none", "formation_energy_with_spin_orbit_eV_per_atom": -0.113, "band_gap_with_spin_orbit_eV": 0.0, "states_at_fermi_level_with_spin_orbit_per_eV_per_atom": 0.05, "dimensions_of_bonding": 3, "is_polar": false, "nearest_neighbours_Å": {"Ge–As": 2.46, "Cd–As": 2.61, "Sn–As": 2.65}, "neighbours": {"Cd": "4 As at 2.61 Å [CdAs₄ tetrahedron]", "Sn": "4 As at 2.65 Å [SnAs₄ tetrahedron]", "Ge": "4 As at 2.46 Å [GeAs₄ tetrahedron]", "As": "1 Ge at 2.46 Å, 2 Cd at 2.61 Å and 1 Sn at 2.65 Å"}, "lowest_mixture_of_other_formulas": [{"formula": "CdGeAs2", "space_group": "I-42d", "share_of_atoms": 0.5, "formation_energy_eV_per_atom": -0.132, "structure_is_from": "the Materials Project"}, {"formula": "CdSnAs2", "space_group": "I-42d", "share_of_atoms": 0.5, "formation_energy_eV_per_atom": -0.181, "structure_is_from": "the Materials Project"}], "energy_above_that_mixture_meV_per_atom": 43}, "notes_on_the_results": {"notes": ["Through its 4 As, Cd shares corners with 4 Cd (Cd–As–Cd 105°), 4 Sn and 4 Ge. Through its 4 As, Sn shares corners with 8 Cd and 4 Ge. Through its 4 As, Ge shares corners with 8 Cd and 4 Sn.", "The formation energy is relative to hcp Cd, grey Sn, diamond Ge and grey As.", "Another structure of this formula, one from the Materials Project in space group I-4, lies 40 meV per atom below the crystal. That structure has a formation energy of −0.153 eV per atom and 26.4 Å³ per atom, and is listed with 8 atoms in its primitive cell. On its own mesh of k-points, that structure's gap is 0.1 eV in r²SCAN+rVV10 (a full calculation, which looks between those k-points, may find it up to 1 eV narrower, or closed).", "No moments survive from a start with parallel spins.", "It has no gap, as the valence and conduction bands overlap, by at least 0.22 eV.", "With spin–orbit coupling it has no gap, as the valence and conduction bands overlap by at least 0.18 eV. Without it there is none, as they overlap by at least 0.22 eV. The two overlaps come from different k-points, so a change in them needn't all be the coupling's."], "on_the_method": {"known_error": "On compounds with a large volume per atom in our tests, it missed measured formation enthalpies by 0.06 eV per atom and volumes by 1.7% on average. Its competing phases and elements may have used any of our builds. Put on one zero, their energies agreed within 0.13 meV per atom in nine of ten, but about one magnetic run in fifty ended in another state."}}, "run_times": {"relaxation_and_ground_state": ["The learned potential PET-MAD, first guess at the structure, which DFT may not use (8 atoms): 12 s on 4 vCPUs (AMD EPYC).", "r²SCAN+rVV10 single point, 4 runs (8 atoms): from 10 s (147 k-points, spin-polarised, light settings) to 22 s (400 k-points) on 4 vCPUs (AMD EPYC), summing to 54 s.", "r²SCAN+rVV10 relaxation (8 atoms, 200 k-points, 5 steps): 13 s on 16 vCPUs (AMD EPYC).", "r²SCAN+rVV10 single point with band energies, 2 runs (8 atoms, 200 k-points): 12 s (bands at 112 k-points) and 19 s (bands at 336 k-points) on 16 vCPUs (AMD EPYC).", "r²SCAN+rVV10 single point with band energies (8 atoms, 200 k-points, bands at 7 k-points): 19 s on 4 vCPUs (Intel Xeon).", "r²SCAN+rVV10 single point with density of states (8 atoms, 5×5×5 k-mesh, 10×10×10 k-mesh for the density of states): 16 s on 16 vCPUs (AMD EPYC).", "r²SCAN+rVV10+SOC single point with density of states (8 atoms, 5×5×5 k-mesh, 10×10×10 k-mesh for the density of states): 71 s on 16 vCPUs (AMD EPYC).", "r²SCAN+rVV10+SOC single point with band energies (8 atoms, 5×5×5 k-mesh, bands at 10 k-points): 13 s on 16 vCPUs (AMD EPYC).", "Together these used 44 vCPU-minutes."]}}